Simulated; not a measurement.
{"material": "amorphous Zn₆₇In₂₀Ga₁₃ oxide", "nominal_atomic_percent": {"Ga": 6.0, "In": 9.24, "O": 53.81, "Zn": 30.95}, "how_its_cells_were_made": "The learned potential PET-MAD-S 1.6 cooled 6 melts of about 102 atoms (starting temperature 2800 to 3300 K) at 61 to 73 K/ps, with its pressure corrected to DFT's, to 45% of their starting temperature, and then to 300 K in a few ps. VASP, in r²SCAN+rVV10 without spin, then relaxed each glass's atoms and volume at 0 K. Springs kept the hot anions from pairing. So fast a quench leaves more disorder than a real glass has, and the composition may really crystallise or unmix.", "cell": "Number 4 of 6. One cell's values scatter about the glass's.", "atoms_in_the_cell": {"Ga": 5, "In": 9, "O": 52, "Zn": 31}, "structure": {"method": "A learned potential's quench, last relaxed in r²SCAN+rVV10 by our DFT code.", "cubic_cell_side_angstrom": 10.639, "positions_angstrom": {"Ga": [[2.07, 6.05, 1.17], [5.52, 1.68, 3.78], [3.11, 6.56, 6.37], [5.89, 3.74, 6.14], [2.82, 2.48, 7.6]], "In": [[9.13, 6.64, 5.49], [8.27, 4.34, 8.09], [7.57, 0.22, 8.6], [10.51, 2.31, 10.13], [10.12, 3.93, 3.07], [2.95, 3.72, 4.64], [6.9, 9.9, 5.73], [7.63, 2.58, 0.85], [7.02, 5.64, 0.7]], "O": [[1.21, 9.49, 10.61], [3.1, 8.47, 6.4], [0.72, 8.39, 8.15], [8.1, 0.73, 6.64], [4.18, 3.14, 6.2], [6.62, 1.26, 2.32], [8.81, 6.69, 0.55], [1.69, 2.58, 6.05], [9.53, 9.14, 1.88], [4.76, 6.06, 6.94], [1.24, 6.11, 10.06], [6.4, 8.76, 1.26], [0.14, 7.94, 5.05], [9.75, 0.76, 8.91], [5.97, 3.79, 0.32], [6.47, 1.17, 10.11], [9.54, 2.01, 3.91], [0.75, 6.26, 2.41], [6.65, 2.74, 4.77], [9.26, 6.11, 7.67], [5.99, 9.85, 7.62], [0.33, 0.03, 5.8], [1.42, 3.06, 3.43], [8.42, 9.03, 9.3], [8.15, 4.21, 2.18], [1.74, 5.58, 7.1], [9.48, 3.1, 6.9], [3.28, 0.8, 8.35], [3.53, 7.11, 1.29], [5.58, 8.01, 4.38], [0.99, 10.56, 3.11], [4.22, 2.82, 3.15], [5.72, 5.68, 2.43], [1.49, 1.4, 0.53], [1.24, 3.1, 8.67], [6.44, 3.45, 7.88], [7.68, 7.94, 6.4], [3.89, 10.26, 0.94], [8.84, 3.74, 9.97], [2.93, 4.4, 0.95], [3.89, 3.69, 8.84], [8.15, 9.83, 4.05], [2.88, 8.43, 3.54], [5.16, 0.17, 4.75], [7.03, 5.17, 5.61], [10.26, 5.0, 4.86], [6.76, 6.05, 9.25], [8.28, 6.84, 3.53], [9.21, 1.23, 1.03], [3.89, 8.28, 9.25], [0.21, 3.84, 1.06], [3.08, 5.86, 4.56]], "Zn": [[8.24, 8.69, 0.52], [1.96, 2.84, 1.63], [2.55, 9.78, 2.25], [1.52, 7.06, 4.02], [0.43, 6.5, 8.14], [1.21, 9.08, 6.4], [10.36, 9.58, 9.29], [10.02, 5.27, 0.13], [9.74, 7.25, 2.28], [0.84, 1.42, 4.44], [2.07, 8.06, 9.62], [4.32, 6.98, 3.13], [0.47, 4.1, 6.42], [8.41, 2.31, 5.44], [2.27, 4.39, 9.64], [10.17, 9.6, 4.16], [7.77, 7.48, 8.32], [5.36, 2.58, 9.4], [7.18, 5.08, 3.66], [6.09, 6.91, 5.88], [0.16, 10.58, 1.32], [4.64, 8.37, 0.35], [4.13, 9.64, 7.9], [5.76, 0.07, 1.05], [2.65, 0.29, 10.12], [5.17, 5.18, 8.58], [4.03, 9.28, 4.8], [7.09, 8.38, 3.14], [4.68, 4.11, 1.76], [10.11, 1.17, 7.05], [8.53, 0.68, 2.84]]}}, "density": {"method": "The volume that VASP's r²SCAN+rVV10 gave after the learned potential's quench.", "known_error": "It was 4% from the measured density (root mean square) in 45 oxide glasses and dense films.", "g_per_cm3": 5.85}, "thermal_conductivity": {"method": "Calculated by the harmonic theory of Allen and Feldman, in r²SCAN+rVV10 without spin, by our plane-wave PAW DFT code. That relaxed the cell's atoms again at its volume, to 0.003 eV/Å, and found its force constants by perturbation theory, at 500 eV and Γ. They were interpolated to 4×4×4 wavevectors, with the long-ranged forces of the Born charges. A mode's diffusivity sums its couplings to the others by the heat flux, and we gave that sum's delta function a Gaussian's standard deviation of 0.96 meV, which is four spacings of the lower half of the modes. The modes have Bose–Einstein statistics, and the structure is frozen at every temperature. Anharmonicity, the long free paths of sound waves, any electrons' heat and a film's interfaces are left out.", "known_error": "It usually reads low, and it failed its check on films. For about 55 bulk oxide glasses at room temperature, it gave a median 0.8 of the measured value, and 0.65 to 1.1 for eight in ten. About a quarter of those were measured as diffusivities, which we multiplied by our own heat capacities. For 19 oxide and nitride films the median was 0.8 too, but that range was 0.5 to 1.6, and it predicted the changes between one laboratory's films no better than assuming none. In–Zn and In–Ga–Zn oxides read 0.45 to 0.75, and no oxide of Hf or Zr could be checked. Other temperatures are nearly unchecked, and the cold values can be much lower still, as Si₃N₄'s was at 100 K.", "at_300_k_w_per_m_k": 0.8, "along_x_y_and_z_at_300_k_w_per_m_k": [0.834, 0.759, 0.806], "by_temperature_w_per_m_k": {"100 K": 0.481, "150 K": 0.614, "200 K": 0.702, "250 K": 0.76, "300 K": 0.8, "400 K": 0.847, "500 K": 0.872, "600 K": 0.887}}, "dielectric_response": {"method": "Perturbation theory in r²SCAN+rVV10 by our DFT code, on a shifted 2×2×2 mesh, with the ions' part from the harmonic modes at Γ. One soft mode can dominate that part in a cell.", "known_error": "These weren't themselves checked against measurements. In 356 oxide cells both constants were a median 2% above those of a method in VASP, whose static constant erred by about 25% against measured oxides. That one was 1.6 to 1.8 times too high for five of nine films with much La or Zr, and only 0.4 to 0.6 of the four highest measured constants, those of Nb₂O₅, SrTa₂O₆, LaLuO₃ and a bismuth borate.", "electronic_dielectric_constant": 4.32, "static_dielectric_constant": 13.5, "mean_born_charges_e": {"Ga": 2.92, "In": 3.17, "O": -2.09, "Zn": 2.11}}, "run_times": ["r²SCAN+rVV10 relaxation, perturbation theory with a field and Allen–Feldman sums in our DFT code (97 atoms): 667 s on 16 vCPUs (AMD EPYC)."]}